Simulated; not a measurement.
{"formula": "Pd7P3", "space_group": "R-3", "property": "surface energy and work function", "of": {"face": "(1 0 -1 1)", "termination": "Pd, with P at 0.12 Å beneath it as cut"}, "method": {"name": "r²SCAN on a slab", "program": "dft", "known_error": "In our r²SCAN tests, work functions were 0.2 eV too low on average and up to 0.7 (37 faces of 16 crystals), and five elements' mean surface energies within 21% of measurement; compounds' are untested."}, "notes": ["The surface stress is rough: in our test on one face of a metal, it went from 0.8 to 1.9 N/m with the mesh and the thickness.", "The cut breaks 31.8 Pd–Pd (2.76 to 3.09 Å) and 15.9 Pd–P (2.39 to 2.56 Å) bonds per nm², for the two new faces together.", "The slab is bare and stoichiometric. A learned potential (PET-OMat) chose its cut and starting positions, from which r²SCAN relaxed it. A reconstruction may have been missed, and no other thickness was tried."], "caution": "Some of these results are doubtful; see the notes after them.", "structure": {"cell": {"a": 11.984, "c": 7.126}, "sites": [["Pd", "6c", 0, 0, 0.1989], ["Pd", "18f", 0.0307, 0.2364, 0.3818], ["Pd", "18f", 0.072, 0.5736, 0.6516], ["P", "18f", 0.0089, 0.1931, 0.7177]], "relaxed_in": "r²SCAN", "starting_structure": "a calculated one from the Materials Project", "slab": {"atoms": 40, "thickness_A": 11.7, "surface_cell": {"a": 7.32, "b": 7.32, "gamma": 110.0}}}, "values": {"surface_energy_J_per_m2": 1.2, "work_function_eV": 4.75, "tensile_surface_stress_averaged_over_directions_N_per_m": 0.8, "outer_atoms_move_out_from_slab_middle_A": {"Pd": -0.17}}, "ground_state": {"method": "r²SCAN", "program": "dft", "energy_above_hull_meV_per_atom": 5, "magnetic_order": "none"}, "notes_on_the_results": {"notes": ["Another cut of this face, which the learned potential puts about as low or lower, wasn't calculated to the end or failed a check.", "The remaining notes are on the crystal's structure and ground state.", "The crystal's relaxation began in space group R3 with 20 atoms in the primitive cell, and ended within 0.03 Å of the higher symmetry of space group R-3."]}, "run_times": {"this_property": ["The learned potential PET-OMat, first guess at the structure, which DFT may not use (20 atoms): 8 s on 4 vCPUs (AMD EPYC).", "The learned potential PET-OMat, screening and relaxations of candidate slabs, 5 runs: from 93 s (at most 112 atoms, 1 face) to 5.4 min (at most 112 atoms, 14 faces) on 16 vCPUs (AMD EPYC), summing to 13 min.", "r²SCAN relaxation in a fixed cell, 6 runs (cell with vacuum): from 1.9 min (40 atoms, 30 k-points, 5 steps) to 9.3 min (100 atoms, 10 k-points, 9 steps) on 16 vCPUs (Intel Xeon), summing to 26 min.", "r²SCAN single point, 9 runs: from 78 s (40 atoms, 64 k-points, cell with vacuum) to 8.2 min (100 atoms, 24 k-points, cell with vacuum) on 16 vCPUs, summing to 33 min.", "Together these used 19 vCPU-hours.", "These runs were for 6 cuts of its faces together."]}}